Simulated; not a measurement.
{"formula": "Ta3NiAl2N", "space_group": "Fd-3m", "property": "relaxed structure and formation energy", "method": {"name": "r²SCAN", "program": "dft", "known_error": "On alloys and other crystals with few anions or none in our tests, it missed measured formation enthalpies by 0.05 eV per atom and volumes by 1.5% on average. Its competing phases and elements may have used any of our builds. Put on one zero, their energies agreed within 0.13 meV per atom in nine of ten, but about one magnetic run in fifty ended in another state."}, "notes": ["A learned potential took the relaxation's first steps, and DFT finished it. No distortion of lower symmetry was looked for, except any that an order of spins or orbitals brings, so the crystal may be unstable against one.", "The values with spin–orbit coupling rest on a further run, with no atom moved. All the others leave it out.", "The hull is built from a list of measured and predicted phases of these elements, in the same method. Most of those were relaxed by a learned potential and then loosely by DFT, which in a few left the potential's cell as it was.", "In our tests the cohesive energies of 22 transition metals missed by 0.4 eV per atom on average, and a compound carries its elements' errors in proportion.", "The states at the Fermi level are averaged over about 0.1 eV.", "Our list of phases has no other structure of this formula, so none was compared."], "values": {"formation_energy_eV_per_atom": -0.789, "energy_above_hull_meV_per_atom": 0, "cohesive_energy_eV_per_atom": 6.57, "band_gap_eV": 0.0, "states_at_fermi_level_per_eV_per_atom": 0.42, "unenhanced_sommerfeld_coefficient_mJ_per_K2_per_mol_of_atoms": 0.98, "density_g_per_cm3": 11.7, "volume_Å3_per_atom": 13.57, "magnetic_order": "none", "formation_energy_with_spin_orbit_eV_per_atom": -0.791, "band_gap_with_spin_orbit_eV": 0.0, "states_at_fermi_level_with_spin_orbit_per_eV_per_atom": 0.4, "dimensions_of_bonding": 3, "is_polar": false, "nearest_neighbours_Å": {"Ta–N": 2.15, "Ni–Al": 2.48}, "neighbours": {"Ta": "2 N at 2.15 Å (141° apart), 4 Al (2 at 2.73 and 2 at 2.97 Å), 2 Ni at 2.97 Å and 8 Ta (4 at 3.04 and 4 at 3.05 Å)", "Ni": "6 Al at 2.48 Å and 6 Ta at 2.97 Å [icosahedron]", "Al": "3 Ni at 2.48 Å, 3 Al at 2.68 Å and 6 Ta (3 at 2.73 and 3 at 2.97 Å) [icosahedron]", "N": "6 Ta at 2.15 Å [NTa₆ octahedron]"}, "lowest_mixture_of_other_formulas": [{"formula": "Ta2N", "space_group": "P-31m", "share_of_atoms": 0.429, "formation_energy_eV_per_atom": -1.035, "structure_is_from": "the Materials Project"}, {"formula": "Ta2NiAl3", "space_group": "P6_3/mmc", "share_of_atoms": 0.429, "formation_energy_eV_per_atom": -0.532, "structure_is_from": "Alexandria"}, {"formula": "NiAl", "space_group": "Pm-3m", "share_of_atoms": 0.143, "formation_energy_eV_per_atom": -0.676, "structure_is_from": "the Materials Project"}], "energy_above_that_mixture_meV_per_atom": -21}, "structure": {"origin_choice": 2, "cell": {"a": 11.498}, "sites": [["Ta", "48f", 0.4379, 0.125, 0.125], ["Ni", "16c", 0, 0, 0], ["Al", "32e", 0.2075, 0.2075, 0.2075], ["N", "16d", 0.5, 0.5, 0.5]], "relaxed_in": "r²SCAN", "before_relaxation": {"source": "a guess, made by putting other elements into another crystal's structure, and relaxing or resizing it with learned potentials", "space_group": "Fd-3m", "origin_choice": 2, "cell": {"a": 11.491}, "sites": [["Ta", "48f", 0.4389, 0.125, 0.125], ["Ni", "16c", 0, 0, 0], ["Al", "32e", 0.2068, 0.2068, 0.2068], ["N", "16d", 0.5, 0.5, 0.5]]}}, "notes_on_the_results": {"notes": ["The formation energy is relative to bcc Ta, ferromagnetic fcc Ni, fcc Al and N₂ molecules.", "The relaxed crystal is itself among the listed phases, one built by analogy with a form of Ti₃NiAl₂N.", "No lower state came from starting with parallel or opposed spins. The first, coarse run had moments, which died in the relaxation."]}, "run_times": {"relaxation_and_ground_state": ["The learned potential PET-OMat, first guess at the structure, which DFT may not use (28 atoms): 11 s on 4 vCPUs (AMD EPYC).", "r²SCAN single point, 4 runs (28 atoms): from 15 s (108 k-points, light settings) to 21 s (6×6×6 k-mesh) on 4 vCPUs, summing to 69 s.", "r²SCAN single point, 6 runs (spin-polarised, light settings): from 7 s (28 atoms, 5×5×5 k-mesh) to 61 s (56 atoms, 54 k-points) on 16 vCPUs, summing to 2.6 min.", "r²SCAN relaxation, 2 runs (28 atoms, 5×5×5 k-mesh, spin-polarised, 5 steps): 18 to 19 s each on 16 vCPUs (Intel Xeon).", "r²SCAN single point with band energies (28 atoms, 5×5×5 k-mesh, bands at 29 k-points): 9 s on 16 vCPUs (AMD EPYC).", "r²SCAN single point with density of states (28 atoms, 4×4×4 k-mesh, 8×8×8 k-mesh for the density of states): 9 s on 16 vCPUs (AMD EPYC).", "r²SCAN+SOC single point with density of states (28 atoms, 4×4×4 k-mesh, 8×8×8 k-mesh for the density of states): 27 s on 16 vCPUs (AMD EPYC).", "Together these used 70 vCPU-minutes."]}}